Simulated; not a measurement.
{"series": "dissociative adsorption, as the site changes (reaction: SiH₄(g) → SiH₃* + H*; crystal: GaAs; face: (110); cover of the other sites: none)", "what_changes": "the site", "about": "These values are gathered from the members' own records, and the series may have further members that aren't given here. A pair of members is compared in the methods that have both. The methods disagree on it if two put it in opposite orders, each by more than any stated margin, and it's otherwise too close to tell if one is within that margin. Signs are counted likewise. A percentage is null where the mean size is within the margin. Agreement between methods doesn't show that they're right.", "quantities": [{"quantity": "the barrier from the lowest earlier minimum on the surface to the saddle, in eV", "methods_and_checks": ["Plane-wave PAW DFT on slabs in the DFT code, with no zero-point terms. A learned potential proposed the structures, r²SCAN+rVV10 converged them, and any other method is a single point on those. This sort of step missed our check against measurements. Against 3 measured activation energies of hydrides' and HCl's sticking on Si(001) and Ge(001), with zero-point terms added and the lowest of our mechanisms for each, r²SCAN+rVV10 was off by 0.33 eV on average (98% of their mean size), and too low in each. On the same structures the error was 0.26 eV (77%) in HSE06-D3(BJ), 0.21 eV (62%) in rev-vdW-DF2, 0.19 eV (57%) in RPBE. An apparent activation energy of sticking is only a rough measure of the saddle's energy from the gas. RPBE has no dispersion term, so can put a state that dispersion binds, as it does a large adsorbed molecule, far too high. The methods' agreement is therefore also counted without it."], "members": [{"member": "at two bonded surface atoms (bare Ga and bare As)", "note": "Its own record lists a doubt.", "r²SCAN+rVV10": 1.18, "HSE06-D3(BJ)": 1.21, "rev-vdW-DF2": 1.22, "RPBE": 1.19, "ωB97M-V": 1.4}, {"member": "at two top atoms that face each other across a trough (bare Ga and bare As)", "r²SCAN+rVV10": 0.55, "HSE06-D3(BJ)": 0.47, "rev-vdW-DF2": 0.63, "RPBE": 0.85, "ωB97M-V": 0.66}], "agreement": {"margin": 0.03, "all methods but RPBE": {"on_each_member's_sign": {"agree": 2, "disagree": 0}, "on_each_pair's_order": {"agree": 1, "disagree": 0}}, "all methods": {"on_each_member's_sign": {"agree": 2, "disagree": 0}, "on_each_pair's_order": {"agree": 1, "disagree": 0}}, "HSE06-D3(BJ) against r²SCAN+rVV10": {"on_each_member's_sign": {"agree": 2, "disagree": 0}, "on_each_pair's_order": {"agree": 1, "disagree": 0}, "mean_difference": -0.025, "mean_absolute_difference_as_percent_of_the_mean_size": 6.4, "mean_absolute_difference_in_changes_between_members_as_percent_of_their_mean_size": 17.5}, "rev-vdW-DF2 against r²SCAN+rVV10": {"on_each_member's_sign": {"agree": 2, "disagree": 0}, "on_each_pair's_order": {"agree": 1, "disagree": 0}, "mean_difference": 0.06, "mean_absolute_difference_as_percent_of_the_mean_size": 6.9, "mean_absolute_difference_in_changes_between_members_as_percent_of_their_mean_size": 6.3}, "ωB97M-V against r²SCAN+rVV10": {"on_each_member's_sign": {"agree": 2, "disagree": 0}, "on_each_pair's_order": {"agree": 1, "disagree": 0}, "mean_difference": 0.165, "mean_absolute_difference_as_percent_of_the_mean_size": 19.1, "mean_absolute_difference_in_changes_between_members_as_percent_of_their_mean_size": 17.5}, "RPBE against r²SCAN+rVV10": {"on_each_member's_sign": {"agree": 2, "disagree": 0}, "on_each_pair's_order": {"agree": 1, "disagree": 0}, "mean_difference": 0.155, "mean_absolute_difference_as_percent_of_the_mean_size": 17.9, "mean_absolute_difference_in_changes_between_members_as_percent_of_their_mean_size": 46.0}}}, {"quantity": "the largest rise on the whole way from the reactants to the products, any desorption included, in eV", "methods_and_checks": ["Plane-wave PAW DFT on slabs in the DFT code, with no zero-point terms. A learned potential proposed the structures, r²SCAN+rVV10 converged them, and any other method is a single point on those. This sort of step missed our check against measurements. Against 3 measured activation energies of hydrides' and HCl's sticking on Si(001) and Ge(001), with zero-point terms added and the lowest of our mechanisms for each, r²SCAN+rVV10 was off by 0.33 eV on average (98% of their mean size), and too low in each. On the same structures the error was 0.26 eV (77%) in HSE06-D3(BJ), 0.21 eV (62%) in rev-vdW-DF2, 0.19 eV (57%) in RPBE. An apparent activation energy of sticking is only a rough measure of the saddle's energy from the gas. RPBE has no dispersion term, so can put a state that dispersion binds, as it does a large adsorbed molecule, far too high. The methods' agreement is therefore also counted without it."], "members": [{"member": "at two bonded surface atoms (bare Ga and bare As)", "note": "Its own record lists a doubt.", "r²SCAN+rVV10": 1.18, "HSE06-D3(BJ)": 1.21, "rev-vdW-DF2": 1.22, "RPBE": 1.33, "ωB97M-V": 1.4}, {"member": "at two top atoms that face each other across a trough (bare Ga and bare As)", "r²SCAN+rVV10": 0.55, "HSE06-D3(BJ)": 0.47, "rev-vdW-DF2": 0.63, "RPBE": 1.01, "ωB97M-V": 0.66}], "agreement": {"margin": 0.03, "all methods but RPBE": {"on_each_member's_sign": {"agree": 2, "disagree": 0}, "on_each_pair's_order": {"agree": 1, "disagree": 0}}, "all methods": {"on_each_member's_sign": {"agree": 2, "disagree": 0}, "on_each_pair's_order": {"agree": 1, "disagree": 0}}, "HSE06-D3(BJ) against r²SCAN+rVV10": {"on_each_member's_sign": {"agree": 2, "disagree": 0}, "on_each_pair's_order": {"agree": 1, "disagree": 0}, "mean_difference": -0.025, "mean_absolute_difference_as_percent_of_the_mean_size": 6.4, "mean_absolute_difference_in_changes_between_members_as_percent_of_their_mean_size": 17.5}, "rev-vdW-DF2 against r²SCAN+rVV10": {"on_each_member's_sign": {"agree": 2, "disagree": 0}, "on_each_pair's_order": {"agree": 1, "disagree": 0}, "mean_difference": 0.06, "mean_absolute_difference_as_percent_of_the_mean_size": 6.9, "mean_absolute_difference_in_changes_between_members_as_percent_of_their_mean_size": 6.3}, "ωB97M-V against r²SCAN+rVV10": {"on_each_member's_sign": {"agree": 2, "disagree": 0}, "on_each_pair's_order": {"agree": 1, "disagree": 0}, "mean_difference": 0.165, "mean_absolute_difference_as_percent_of_the_mean_size": 19.1, "mean_absolute_difference_in_changes_between_members_as_percent_of_their_mean_size": 17.5}, "RPBE against r²SCAN+rVV10": {"on_each_member's_sign": {"agree": 2, "disagree": 0}, "on_each_pair's_order": {"agree": 1, "disagree": 0}, "mean_difference": 0.305, "mean_absolute_difference_as_percent_of_the_mean_size": 35.3, "mean_absolute_difference_in_changes_between_members_as_percent_of_their_mean_size": 49.2}}}, {"quantity": "the saddle's energy from the gas, in eV", "methods_and_checks": ["Plane-wave PAW DFT on slabs in the DFT code, with no zero-point terms. A learned potential proposed the structures, r²SCAN+rVV10 converged them, and any other method is a single point on those. This sort of step missed our check against measurements. Against 3 measured activation energies of hydrides' and HCl's sticking on Si(001) and Ge(001), with zero-point terms added and the lowest of our mechanisms for each, r²SCAN+rVV10 was off by 0.33 eV on average (98% of their mean size), and too low in each. On the same structures the error was 0.26 eV (77%) in HSE06-D3(BJ), 0.21 eV (62%) in rev-vdW-DF2, 0.19 eV (57%) in RPBE. An apparent activation energy of sticking is only a rough measure of the saddle's energy from the gas. RPBE has no dispersion term, so can put a state that dispersion binds, as it does a large adsorbed molecule, far too high. The methods' agreement is therefore also counted without it."], "members": [{"member": "at two bonded surface atoms (bare Ga and bare As)", "note": "Its own record lists a doubt.", "r²SCAN+rVV10": 0.83, "HSE06-D3(BJ)": 0.74, "rev-vdW-DF2": 0.93, "RPBE": 1.33, "ωB97M-V": 1.02}, {"member": "at two top atoms that face each other across a trough (bare Ga and bare As)", "r²SCAN+rVV10": 0.2, "HSE06-D3(BJ)": 0.01, "rev-vdW-DF2": 0.35, "RPBE": 1.01, "ωB97M-V": 0.27}], "agreement": {"margin": 0.03, "all methods but RPBE": {"on_each_member's_sign": {"agree": 1, "disagree": 0, "too_close_to_tell": 1}, "on_each_pair's_order": {"agree": 1, "disagree": 0}}, "all methods": {"on_each_member's_sign": {"agree": 1, "disagree": 0, "too_close_to_tell": 1}, "on_each_pair's_order": {"agree": 1, "disagree": 0}}, "HSE06-D3(BJ) against r²SCAN+rVV10": {"on_each_member's_sign": {"agree": 1, "disagree": 0, "too_close_to_tell": 1}, "on_each_pair's_order": {"agree": 1, "disagree": 0}, "mean_difference": -0.14, "mean_absolute_difference_as_percent_of_the_mean_size": 27.2, "mean_absolute_difference_in_changes_between_members_as_percent_of_their_mean_size": 15.9}, "rev-vdW-DF2 against r²SCAN+rVV10": {"on_each_member's_sign": {"agree": 2, "disagree": 0}, "on_each_pair's_order": {"agree": 1, "disagree": 0}, "mean_difference": 0.125, "mean_absolute_difference_as_percent_of_the_mean_size": 24.3, "mean_absolute_difference_in_changes_between_members_as_percent_of_their_mean_size": 7.9}, "ωB97M-V against r²SCAN+rVV10": {"on_each_member's_sign": {"agree": 2, "disagree": 0}, "on_each_pair's_order": {"agree": 1, "disagree": 0}, "mean_difference": 0.13, "mean_absolute_difference_as_percent_of_the_mean_size": 25.2, "mean_absolute_difference_in_changes_between_members_as_percent_of_their_mean_size": 19.0}, "RPBE against r²SCAN+rVV10": {"on_each_member's_sign": {"agree": 2, "disagree": 0}, "on_each_pair's_order": {"agree": 1, "disagree": 0}, "mean_difference": 0.655, "mean_absolute_difference_as_percent_of_the_mean_size": 127.2, "mean_absolute_difference_in_changes_between_members_as_percent_of_their_mean_size": 49.2}}}, {"quantity": "the adsorption energy, in eV", "methods_and_checks": ["Plane-wave PAW DFT on slabs in the DFT code, with no zero-point terms. A learned potential proposed the structures, r²SCAN+rVV10 converged them, and any other method is a single point on those. This sort of step missed our check against measurements. Against 3 measured activation energies of hydrides' and HCl's sticking on Si(001) and Ge(001), with zero-point terms added and the lowest of our mechanisms for each, r²SCAN+rVV10 was off by 0.33 eV on average (98% of their mean size), and too low in each. On the same structures the error was 0.26 eV (77%) in HSE06-D3(BJ), 0.21 eV (62%) in rev-vdW-DF2, 0.19 eV (57%) in RPBE. An apparent activation energy of sticking is only a rough measure of the saddle's energy from the gas. RPBE has no dispersion term, so can put a state that dispersion binds, as it does a large adsorbed molecule, far too high. The methods' agreement is therefore also counted without it."], "members": [{"member": "at two bonded surface atoms (bare Ga and bare As)", "note": "Its own record lists a doubt.", "r²SCAN+rVV10": -0.35, "HSE06-D3(BJ)": -0.47, "rev-vdW-DF2": -0.29, "RPBE": 0.14, "ωB97M-V": -0.39}, {"member": "at two top atoms that face each other across a trough (bare Ga and bare As)", "r²SCAN+rVV10": -0.35, "HSE06-D3(BJ)": -0.47, "rev-vdW-DF2": -0.28, "RPBE": 0.15, "ωB97M-V": -0.38}], "agreement": {"margin": 0.03, "all methods but RPBE": {"on_each_member's_sign": {"agree": 2, "disagree": 0}, "on_each_pair's_order": {"agree": 0, "disagree": 0, "too_close_to_tell": 1}}, "all methods": {"on_each_member's_sign": {"agree": 0, "disagree": 2}, "on_each_pair's_order": {"agree": 0, "disagree": 0, "too_close_to_tell": 1}}, "HSE06-D3(BJ) against r²SCAN+rVV10": {"on_each_member's_sign": {"agree": 2, "disagree": 0}, "on_each_pair's_order": {"agree": 0, "disagree": 0, "too_close_to_tell": 1}, "mean_difference": -0.12, "mean_absolute_difference_as_percent_of_the_mean_size": 34.3, "mean_absolute_difference_in_changes_between_members_as_percent_of_their_mean_size": null}, "rev-vdW-DF2 against r²SCAN+rVV10": {"on_each_member's_sign": {"agree": 2, "disagree": 0}, "on_each_pair's_order": {"agree": 0, "disagree": 0, "too_close_to_tell": 1}, "mean_difference": 0.065, "mean_absolute_difference_as_percent_of_the_mean_size": 18.6, "mean_absolute_difference_in_changes_between_members_as_percent_of_their_mean_size": null}, "ωB97M-V against r²SCAN+rVV10": {"on_each_member's_sign": {"agree": 2, "disagree": 0}, "on_each_pair's_order": {"agree": 0, "disagree": 0, "too_close_to_tell": 1}, "mean_difference": -0.035, "mean_absolute_difference_as_percent_of_the_mean_size": 10.0, "mean_absolute_difference_in_changes_between_members_as_percent_of_their_mean_size": null}, "RPBE against r²SCAN+rVV10": {"on_each_member's_sign": {"agree": 0, "disagree": 2}, "on_each_pair's_order": {"agree": 0, "disagree": 0, "too_close_to_tell": 1}, "mean_difference": 0.495, "mean_absolute_difference_as_percent_of_the_mean_size": 141.4, "mean_absolute_difference_in_changes_between_members_as_percent_of_their_mean_size": null}}}, {"quantity": "the reaction energy, in eV", "methods_and_checks": ["Plane-wave PAW DFT on slabs in the DFT code, with no zero-point terms. A learned potential proposed the structures, r²SCAN+rVV10 converged them, and any other method is a single point on those. This sort of step missed our check against measurements. Against 3 measured activation energies of hydrides' and HCl's sticking on Si(001) and Ge(001), with zero-point terms added and the lowest of our mechanisms for each, r²SCAN+rVV10 was off by 0.33 eV on average (98% of their mean size), and too low in each. On the same structures the error was 0.26 eV (77%) in HSE06-D3(BJ), 0.21 eV (62%) in rev-vdW-DF2, 0.19 eV (57%) in RPBE. An apparent activation energy of sticking is only a rough measure of the saddle's energy from the gas. RPBE has no dispersion term, so can put a state that dispersion binds, as it does a large adsorbed molecule, far too high. The methods' agreement is therefore also counted without it."], "members": [{"member": "at two bonded surface atoms (bare Ga and bare As)", "note": "Its own record lists a doubt.", "r²SCAN+rVV10": -0.68, "HSE06-D3(BJ)": -0.84, "rev-vdW-DF2": -0.5, "RPBE": 0.04, "ωB97M-V": -0.72}, {"member": "at two top atoms that face each other across a trough (bare Ga and bare As)", "r²SCAN+rVV10": -0.28, "HSE06-D3(BJ)": -0.42, "rev-vdW-DF2": -0.14, "RPBE": 0.37, "ωB97M-V": -0.28}], "agreement": {"margin": 0.03, "all methods but RPBE": {"on_each_member's_sign": {"agree": 2, "disagree": 0}, "on_each_pair's_order": {"agree": 1, "disagree": 0}}, "all methods": {"on_each_member's_sign": {"agree": 0, "disagree": 2}, "on_each_pair's_order": {"agree": 1, "disagree": 0}}, "HSE06-D3(BJ) against r²SCAN+rVV10": {"on_each_member's_sign": {"agree": 2, "disagree": 0}, "on_each_pair's_order": {"agree": 1, "disagree": 0}, "mean_difference": -0.15, "mean_absolute_difference_as_percent_of_the_mean_size": 31.2, "mean_absolute_difference_in_changes_between_members_as_percent_of_their_mean_size": 5.0}, "rev-vdW-DF2 against r²SCAN+rVV10": {"on_each_member's_sign": {"agree": 2, "disagree": 0}, "on_each_pair's_order": {"agree": 1, "disagree": 0}, "mean_difference": 0.16, "mean_absolute_difference_as_percent_of_the_mean_size": 33.3, "mean_absolute_difference_in_changes_between_members_as_percent_of_their_mean_size": 10.0}, "ωB97M-V against r²SCAN+rVV10": {"on_each_member's_sign": {"agree": 2, "disagree": 0}, "on_each_pair's_order": {"agree": 1, "disagree": 0}, "mean_difference": -0.02, "mean_absolute_difference_as_percent_of_the_mean_size": 4.2, "mean_absolute_difference_in_changes_between_members_as_percent_of_their_mean_size": 10.0}, "RPBE against r²SCAN+rVV10": {"on_each_member's_sign": {"agree": 0, "disagree": 2}, "on_each_pair's_order": {"agree": 1, "disagree": 0}, "mean_difference": 0.685, "mean_absolute_difference_as_percent_of_the_mean_size": 142.7, "mean_absolute_difference_in_changes_between_members_as_percent_of_their_mean_size": 17.5}}}]}